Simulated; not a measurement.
{"formula": "AgPdO2", "space_group": "I4_122", "property": "electric field gradients and quadrupole couplings", "method": {"name": "r²SCAN", "program": "dft", "known_error": "In our tests on 74 crystals, none a known magnet or with a U, 83 quadrupole couplings lay typically 10% from the measured ones, but small ones can be far off, and in four salts with nearly degenerate d orbitals Fe's Mössbauer splittings were mostly 1.6 to 3 times too large."}, "notes": ["The gradients are for atoms at rest. Vzz is the tensor's principal value of largest size. A coupling is the size of eQVzz/h, for the isotope's tabulated quadrupole moment Q (Stone, IAEA, INDC(NDS)-0833, 2021).", "The remaining notes are on the crystal's structure and ground state.", "r²SCAN can choose the wrong magnetic order, or give one to a crystal that really has none."], "caution": "Some of these results are doubtful; see the notes after them.", "structure": {"cell": {"a": 4.451, "c": 10.885}, "sites": [["Ag", "4a", 0, 0, 0], ["Pd", "4b", 0, 0, 0.5], ["O", "8f", 0.2721, 0.25, 0.125]], "relaxed_in": "r²SCAN", "starting_structure": "a calculated one from the Alexandria database"}, "values": {"sites": {"Ag": {"Vzz_1e21_V_per_m2": -6.31, "asymmetry": 0.89}, "Pd": {"Vzz_1e21_V_per_m2": null}, "O": {"Vzz_1e21_V_per_m2": 3.35, "asymmetry": 0.57, "isotope": "17O", "quadrupole_coupling_size_MHz": 2.07, "highest_NQR_line_MHz": 0.588}}}, "ground_state": {"method": "r²SCAN", "program": "dft", "energy_above_hull_meV_per_atom": 68, "magnetic_order": "antiferromagnetic"}, "notes_on_the_results": {"notes": ["In 10²¹ V/m², Vzz comes out as −8.76 (asymmetry 0.06) at Pd. That isn't given as a value, since it's what is left of large parts that cancel, on which our codes have disagreed.", "By Löwdin's projections, O's p orbital along the axis of Vzz holds 1.60 electrons, and the two across it 1.68 each on average. These counts move charge from anions to cations, so they compare only between sites with like neighbours, and to about 0.03 electron. In our tests an imbalance of under 0.2 electron followed the gradient poorly.", "The gradients are those of the magnetic state, whose order, uneven filling of the orbitals or slight distortion can give a site a gradient or an asymmetry that the structure's symmetry forbids. Where it makes a site's atoms differ, the largest is given. Vzz runs from +3.05 to +3.35 at O. An NQR line leaves out the hyperfine field of that order, which would split it.", "Where the asymmetry is near 1, Vzz's sign and axis say little.", "The remaining notes are on the crystal's structure and ground state.", "The crystal lies 68 meV per atom above another structure of this formula, one from the Materials Project in space group P2/m.", "In its magnetic order, a distortion strains the crystal by up to 0.5% and shifts atoms by up to 0.02 Å, which is averaged out in the structure that is given.", "Without a U, the gap in r²SCAN of a compound with moments on an open d shell can be several times too narrow."]}, "run_times": {"this_property": ["r²SCAN single point with electric field gradients, 2 runs (16 atoms, spin-polarised): 1.8 min (480 k-points) and 2.6 min (972 k-points) on 16 vCPUs (Intel Xeon).", "r²SCAN single point (16 atoms, 512 k-points, spin-polarised): 3.1 min on 16 vCPUs (Intel Xeon).", "Together these used 2.0 vCPU-hours."]}}